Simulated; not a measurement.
{"formula": "Y12ZrIn3", "space_group": "P4/mmm", "property": "orbital make-up of the electronic states", "method": {"name": "r²SCAN, with Löwdin's projections of the states", "program": "our DFT code", "known_error": "In our tests on 61 crystals, our DFT code and VASP agreed within 0.05 eV on a centre and 1 point on a share nine times in ten, but another choice of orbitals often changes a share by 10 to 60% of itself, and typically moves a centre by 0.1 eV, or by 0.3 for an early metal's d and 0.7 for a metal's p."}, "notes": ["Our DFT code projects the states on free atoms' orbitals, made orthogonal by Löwdin's method, and our own script averages over energy, so counts and shares are approximate.", "A shell's centre is the mean energy of the middle 80% of its filled states, over all its element's atoms, and its marks are the means around their 10% and 90% points. Its count includes its share of the bonds, so a formally empty shell has one too.", "Energies are from the Fermi level, and states are counted down to −17 eV. A shell may have gaps between its marks, so its centre is a mean and needn't be a level. Weight in a distant band can pull a mark far out, and the centre too.", "Densities of states are of both spins, and are converged to about 5%, except beside narrow peaks and in dips. Those at the Fermi level are averaged over about 0.1 eV, so beside a steep edge they take in its tail.", "The rest of the states lies in shells that aren't named, such as most elements' outer s, or in no orbital, as between the atoms. Most metals' empty p shells aren't projected on, so their neighbours' counts and shares take in part of that weight.", "The d shell of Y is wide enough to take in part of the neighbours' states, so its weight in the filled states and at the Fermi level can be too high.", "These states are calculated without spin–orbit coupling, which would split In 5p.", "The remaining notes are on the crystal's structure and ground state.", "r²SCAN can give a metal moments that are too large, or that the real one lacks, and can choose the wrong order."], "values": {"filled_shells": {"Y 4d": {"electrons_per_atom": 2.1, "centre_eV": -1.11, "lower_mark_eV": -3.0, "upper_mark_eV": -0.2}, "Zr 4d": {"electrons_per_atom": 3.0, "centre_eV": -0.8, "lower_mark_eV": -1.8, "upper_mark_eV": -0.2}, "In 5s": {"electrons_per_atom": 1.2, "centre_eV": -5.63, "lower_mark_eV": -6.2, "upper_mark_eV": -4.1}, "In 5p": {"electrons_per_atom": 2.6, "centre_eV": -1.64, "lower_mark_eV": -3.1, "upper_mark_eV": -0.6}}, "states_at_the_fermi_level_per_eV_per_atom": 0.82, "mean_states_per_eV_per_atom_in_ranges_from_the_fermi_level": {"−1.5 to 0 eV": 1.1, "−0.3 to 0 eV": 0.99, "0 to 0.3 eV": 0.88, "0 to 1.5 eV": 1.16}, "shares_at_the_fermi_level_percent": {"Y 4d": 76, "Zr 4d": 8, "In 5p": 6, "the rest": 10}, "states_at_the_fermi_level_per_eV_per_atom_of_its_element": {"Y 4d": 0.83, "Zr 4d": 1.04, "In 5s": 0.012, "In 5p": 0.25}}, "structure": {"cell": {"a": 4.872, "c": 19.78}, "sites": [["Y", "1a", 0, 0, 0], ["Y", "1b", 0, 0, 0.5], ["Y", "2g", 0, 0, 0.2537], ["Y", "4i", 0, 0.5, 0.1266], ["Y", "4i", 0, 0.5, 0.3763], ["Zr", "1c", 0.5, 0.5, 0], ["In", "1d", 0.5, 0.5, 0.5], ["In", "2h", 0.5, 0.5, 0.2539]], "relaxed_in": "r²SCAN", "starting_structure": "a calculated one from the Alexandria database"}, "ground_state": {"method": "r²SCAN", "program": "our DFT code", "energy_above_hull_meV_per_atom": 64, "magnetic_order": "ferrimagnetic"}, "notes_on_the_results": {"notes": ["Within 1.5 eV of the Fermi level the density of states, per eV and atom and averaged over about 0.1 eV, is highest (1.51) at −1.05 eV. Within 1.5 eV of the Fermi level it is lowest (0.73) at −1.40 eV."]}, "run_times": {"this_property": ["Our DFT code, r²SCAN single point with density of states (16 atoms, 147 k-points, 784-point k-mesh for the density of states, spin-polarised): 99 s on 16 vCPUs (AMD EPYC)."]}}